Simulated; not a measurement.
{"property": "migration barrier of a dopant or an impurity", "host": "YF3", "host_structure": "orthorhombic", "guest": "Fe", "defect": "interstitial Fe", "charge": 0, "unpaired_electrons": 2, "choice_of_charge": "A rough first look in r²SCAN tried the charges +3, +2, +1 and 0. This one was taken as the lowest of those over part of the gap. It needn't be the stable one at a given Fermi level.", "definition": "The highest point of the lowest path that was found on which the guest can travel without end in at least one direction, counted from the defect's lowest form (a form is a relaxed local minimum), at a fixed charge and spin. As for diffusion in equilibrium, the path needn't pass through that form, though a guest that starts there has to get out of it first. The guest may take a host atom's site while that atom stays beside it (within 3.3 Å for the lowest form, unless the path has a lower one, and about 4.6 Å on the way, or 0.3 Å more in the larger cell). It leaves out the energy to form the defect, and any trapping at others.", "method": "Plane-wave PAW DFT in our DFT code, on the host's r²SCAN lattice, with the supercell fixed and all atoms free. Forms were relaxed from many starts and joined by climbing-image elastic bands, in r²SCAN at 420 eV, in 64 sites with one mean-value k-point. The search then went on from its low forms and hops in 256 sites with the Γ point. In all it took 94 relaxations and 50 bands in r²SCAN. r²SCAN's barrier is from single points on the deciding structures, at 520 eV with one mean-value k-point. HSE06's adds to each of those the change from r²SCAN to HSE06 in the 64-site cell, where both relaxed the forms and the bands. HSE06 had no search of its own. The number of unpaired electrons was held, and a path on which it changes could be lower. There is no zero-point, thermal, spin–orbit or added dispersion term.", "known_errors": "Against measured barriers of interstitials, r²SCAN missed 13 in covalent semiconductors, mostly silicon, by 0.11 eV on average (at worst 0.75 too low); 5 of H, Li and He in TiO₂, SnO₂ and In₂O₃ by 0.42 eV on average (at worst 1.15 too low); and 10 loosely measured ones, most in nitrides, by 0.43 eV on average (at worst 1.15 too low). HSE06 did about as well. None was of a halogen or in HfO₂, ZrO₂ or Al₂O₃, and a measured barrier can include trapping or be along a harder direction. The search can miss a lower form or path. A second one, with other random starts and twice the effort, moved 3 of 97 barriers by over 0.1 eV. VASP, on the same structures, came within 0.02 eV of 18 r²SCAN barriers of closed-shell defects in hosts with a gap, on average, and 0.11 at worst.", "doubts": ["Some of these results are doubtful; see the notes after them."], "migration_barrier_eV": {"r2SCAN": 0.39, "HSE06": 0.28}, "r2SCAN_barrier_is_for_travel": "along [0 1 0]", "directions": {"about": "These are r²SCAN's as relaxed, and those by extent count from form A. Directions and planes are in the conventional cell, and stand for their equivalents, which together may span more dimensions than one path does. All but the lowest had a lighter search, and so are upper bounds.", "r2SCAN_barriers_by_extent_of_travel_eV": {"along [0 1 0]": 0.39, "in all three dimensions": 1.04}}, "path": {"about": "Structures and energies here are r²SCAN's as relaxed, before the final single points, and energies count from form A. A letter stands for all of a form's copies by symmetry, and a hop may be taken either way. Up to five of the lowest forms are listed, with those on the path. Other atoms than those named may lie well off their sites.", "forms": {"A": {"r2SCAN_energy_eV": 0.0, "is": "Fe between the sites. Nearest to the guest are 5 F at 1.92 to 2.24 Å."}, "B": {"r2SCAN_energy_eV": 0.08, "is": "Fe between the sites. Nearest to the guest are 6 F at 2.00 to 2.38 Å."}, "C": {"r2SCAN_energy_eV": 0.39, "is": "Fe between the sites. Nearest to the guest are 3 F at 1.88 to 2.02 Å."}, "D": {"r2SCAN_energy_eV": 0.64, "is": "Fe between the sites. Nearest to the guest are 2 F at 1.87 to 1.90 Å and 1 F at 2.17 Å."}, "E": {"r2SCAN_energy_eV": 0.91, "is": "Fe between the sites. Nearest to the guest are 5 F at 1.93 to 2.23 Å and 1 Y at 2.37 Å."}}, "hops": [{"hop": 1, "between": ["A", "A"], "largest_moves": "Fe by 2.4 Å", "r2SCAN_energies_along_it_eV": [0.0, 0.21, 0.39, 0.39, 0.3, 0.15, 0.0], "is_the_highest": true, "its_moments_or_occupations_change_on_the_way": true}, {"hop": 2, "between": ["A", "A"], "largest_moves": "Fe by 1.2 Å", "r2SCAN_energies_along_it_eV": [0.0, 0.08, 0.23, 0.08, 0.0]}], "a_sequence_of_hops_that_repeats": [1, 2], "at_the_highest_saddle": "Nearest to the guest are 3 F at 1.88 to 2.05 Å."}, "r2SCAN_as_relaxed_by_sites_in_the_supercell_eV": {"64": 0.38, "256": 0.39, "64, for the larger cell's form and saddle": 0.38}, "structures": {"about": "The cells are the host's r²SCAN ones. The atoms are those within 4.5 Å of the guest, in Å from it, as r²SCAN relaxed them. The saddle needn't lie beside the lowest form.", "space_group": "Pnma (62)", "conventional_cell_ang": [[6.374, 0.0, 0.0], [0.0, 6.862, 0.0], [0.0, 0.0, 4.377]], "supercell_ang": [[12.748, 0.0, -8.754], [-12.748, 0.0, -8.754], [0.0, 13.723, 8.754]], "lowest_form": ["Fe 0.00 0.00 0.00", "F -1.00 -1.48 -0.70", "F 1.95 0.21 0.66", "F 0.86 1.05 -1.66", "F -0.06 2.15 0.50", "F -1.40 0.05 1.75", "Y 0.64 -1.25 2.20", "F -2.43 0.91 -0.46", "Y 0.52 -1.25 -2.39", "F -1.32 0.11 -2.72", "F 0.75 0.96 2.85", "Y -2.80 -1.30 0.46", "Y -1.16 2.24 -1.92", "Y 2.16 2.33 -0.24", "F 1.89 -2.49 0.65", "F -1.33 -2.50 1.75", "F 2.79 -1.20 -1.77", "Y -1.13 2.22 2.58", "F 0.74 -3.37 -1.57", "F 0.72 3.54 -1.56", "Y 3.74 -1.21 0.32", "F -1.37 -2.60 -2.81", "F 2.86 -1.20 2.65", "F 3.99 0.98 -0.48", "F 1.82 0.07 -3.81", "F -3.68 -1.23 -1.68", "F -2.40 3.48 -0.45", "F 3.06 2.28 1.87", "F -2.54 -3.43 -0.43", "F -0.49 -1.22 4.16", "F -3.33 2.20 1.89", "F 0.76 -3.44 2.80"], "highest_saddle": ["Fe 0.00 0.00 0.00", "F -1.71 -0.23 0.74", "F 1.36 1.22 -0.72", "F 1.27 -1.46 -0.69", "Y -0.13 -0.18 -2.39", "F 0.00 1.95 1.51", "Y -0.25 -0.18 2.58", "F 2.05 -0.15 1.74", "F 0.00 -2.28 1.54", "F -2.13 1.11 -1.88", "Y 3.13 -0.16 -0.33", "F -2.11 -1.45 -1.86", "F -0.85 3.27 -0.51", "F 2.12 -0.17 -2.72", "Y -3.45 -0.17 -0.51", "F 0.04 2.04 -2.84", "Y 1.36 3.32 0.18", "F -2.10 1.18 2.75", "F 0.04 -2.38 -2.84", "F -0.87 -3.58 -0.50", "F -3.18 1.99 0.39", "F -2.11 -1.53 2.78", "Y 1.34 -3.60 0.18", "F 3.29 2.02 0.45", "F -3.20 -2.33 0.39", "F 3.26 -2.33 0.44", "F 1.11 1.13 3.79", "Y -1.87 3.26 1.80", "F 1.12 -1.46 3.80", "Y -1.88 -3.58 1.80", "F -1.25 -0.16 -4.29", "F 2.33 3.33 -1.90"]}, "notes_on_the_results": {"doubts": ["The lowest form's or the saddle's largest moves, in the smaller cell and then in HSE06, add up to over 0.8 Å, so HSE06's value is less sure."]}, "warnings_in_any_run_including_those_set_aside": {"cutoff_below_recommended": "The cutoff of 420 eV is below the recommended 500 eV.", "changed_orbitals": "An atom's p, d or f electrons moved to other orbitals or atoms between two SCF runs.", "neb_electronic_states": "The barrier may be based on energies from two different electronic states.", "barrier_in_doubt": "The path is highest at an end point, so it has no barrier, to the accuracy of force_tolerance.", "neb_end_point": "The first end point is at least 0.624 eV higher than another geometry on the same side of the energy maximum, so the barrier from this end point is underestimated."}, "run_times": ["a first look at one charge, with several r²SCAN relaxations side by side, in our DFT code (65 atoms): 464 s on 16 vCPUs (AMD EPYC).", "a stretch of the search, which is many r²SCAN relaxations and elastic bands, in our DFT code, 4 runs (65 to 257 atoms): 2,623 to 7,021 s each on 16 vCPUs (AMD EPYC).", "r²SCAN single point, in our DFT code, 4 runs (65 atoms): 10 to 17 s each on 16 vCPUs (AMD EPYC).", "r²SCAN single point, at the higher cutoff and on the finer mesh, in our DFT code, 4 runs (257 atoms): 146 to 229 s each on 16 vCPUs (AMD EPYC).", "relaxations in r²SCAN and then in HSE06, in our DFT code, 2 runs (65 atoms): 194 to 228 s each on 16 vCPUs (AMD EPYC).", "elastic bands in r²SCAN and then in HSE06, with their ends' relaxations, in our DFT code, 2 runs (65 atoms): 929 to 2,416 s each on 16 vCPUs (AMD EPYC).", "HSE06 single point, in our DFT code (65 atoms): 111 s on 16 vCPUs (AMD EPYC)."]}